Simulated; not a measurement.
{"formula": "Ti3TaN", "space_group": "Pm-3m", "property": "relaxed structure and formation energy", "method": {"name": "r²SCAN", "program": "dft", "known_error": "On compounds other than oxides and halides in our tests, it missed measured formation enthalpies by 0.06 eV per atom and volumes by 1.6% on average. Its competing phases and elements may have used one too. Put on one zero, their energies agreed within 0.13 meV per atom in nine of ten, but about one magnetic run in fifty ended in another state."}, "notes": ["A learned potential took the relaxation's first steps, and DFT finished it. No distortion of lower symmetry was looked for, except any that an order of spins or orbitals brings, so the crystal may be unstable against one.", "The values with spin–orbit coupling rest on a further run, with no atom moved. All the others leave it out.", "The hull is built from a list of measured and predicted phases of these elements, in the same method. Most of those were relaxed by a learned potential and then loosely by DFT, which in a few left the potential's cell as it was.", "In our tests the cohesive energies of 22 transition metals missed by 0.4 eV per atom on average, and a compound carries its elements' errors in proportion.", "The states at the Fermi level are averaged over about 0.1 eV.", "The formation energy is relative to ω-Ti (lower in r²SCAN than its usual form), bcc Ta and N₂ molecules.", "Our list of phases has no other structure of this formula, so none was compared."], "values": {"formation_energy_eV_per_atom": -0.8, "energy_above_hull_meV_per_atom": 77, "cohesive_energy_eV_per_atom": 6.16, "band_gap_eV": 0.0, "states_at_fermi_level_per_eV_per_atom": 0.52, "unenhanced_sommerfeld_coefficient_mJ_per_K2_per_mol_of_atoms": 1.22, "density_g_per_cm3": 7.79, "volume_Å3_per_atom": 14.44, "magnetic_order": "none", "formation_energy_with_spin_orbit_eV_per_atom": -0.801, "band_gap_with_spin_orbit_eV": 0.0, "states_at_fermi_level_with_spin_orbit_per_eV_per_atom": 0.52, "dimensions_of_bonding": 3, "is_polar": false, "nearest_neighbours_Å": {"Ti–N": 2.08, "Ti–Ta": 2.94}, "neighbours": {"Ti": "2 N at 2.08 Å (180° apart), 8 Ti at 2.94 Å and 4 Ta at 2.94 Å", "Ta": "12 Ti at 2.94 Å [cuboctahedron]", "N": "6 Ti at 2.08 Å [NTi₆ octahedron]"}, "lowest_mixture_of_other_formulas": [{"formula": "Ti2N", "space_group": "P4_2/mnm", "share_of_atoms": 0.6, "formation_energy_eV_per_atom": -1.458, "structure_is_from": "the Materials Project"}, {"formula": "Ta", "space_group": "P-42_1m", "share_of_atoms": 0.2, "formation_energy_eV_per_atom": -0.01, "lies_below_the_elements_reference": true, "structure_is_from": "the Materials Project"}, {"formula": "Ti", "share_of_atoms": 0.2}], "energy_above_that_mixture_meV_per_atom": 77}, "structure": {"cell": {"a": 4.164}, "sites": [["Ti", "3c", 0, 0.5, 0.5], ["Ta", "1a", 0, 0, 0], ["N", "1b", 0.5, 0.5, 0.5]], "relaxed_in": "r²SCAN", "before_relaxation": {"source": "a calculated one from the Open Quantum Materials Database", "space_group": "Pm-3m", "cell": {"a": 4.165}, "sites": [["Ti", "3c", 0, 0.5, 0.5], ["Ta", "1a", 0, 0, 0], ["N", "1b", 0.5, 0.5, 0.5]]}}, "notes_on_the_results": {"notes": ["No lower state came from starting with parallel or opposed spins."]}, "run_times": {"relaxation_and_ground_state": ["The learned potential PET-MAD, first guess at the structure, which DFT may not use (5 atoms): 12 s on 4 vCPUs (AMD EPYC).", "r²SCAN single point, 10 runs: from 3 s (5 atoms, 500 k-points, light settings) to 18 s (10 atoms, 250 k-points, spin-polarised, light settings) on 4 vCPUs, summing to 73 s.", "r²SCAN relaxation (5 atoms, 500 k-points, 4 steps): 7 s on 4 vCPUs (Intel Xeon Platinum 8488C).", "r²SCAN single point with band energies (5 atoms, 686 k-points, bands at 118 k-points): 5 s on 4 vCPUs (AMD EPYC 9R45).", "r²SCAN single point with density of states (5 atoms, 256 k-points, 2,048-point k-mesh for the density of states): 4 s on 4 vCPUs (AMD EPYC).", "r²SCAN+SOC single point with density of states (5 atoms, 256 k-points, 2,048-point k-mesh for the density of states): 8 s on 4 vCPUs (AMD EPYC).", "Together these used 7.3 vCPU-minutes."]}}